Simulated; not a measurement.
{"material": "amorphous Sn₆₉Zn₁₂Ga₁₀Al₉ oxide", "family": "amorphous oxide semiconductors", "design": {"base": "Sn", "second": "Zn", "second_percent": 12, "third": "Ga", "third_percent": 10, "fourth": "Al", "fourth_percent": 9}, "nominal_atomic_percent": {"Al": 3.23, "Ga": 3.59, "O": 64.09, "Sn": 24.78, "Zn": 4.31}, "method": "One cell of this glass, which learned potentials quenched from the melt and DFT then relaxed. One cell's values scatter about the glass's. Springs kept the hot anions from pairing. So fast a quench leaves more disorder than a real glass has, and the composition may really crystallise or unmix. VASP then calculated the cells in r²SCAN+rVV10 at one k-point, without spin. A cell counts as relaxed if no force is over 0.15 eV/Å. A learned potential proposes how the ions follow a strain or a field, and directions in which it slides are pinned. That can leave one cell's modulus a fifth too high. The moduli are Voigt's averages, an upper bound. Neighbours are counted within 1.32 times the cation's usual distance to its three nearest anions, and their means are over the cations. The mean bond length averages each kind of bond's median. The formation energy is from the elements' crystals and molecules, whose runs had their own cutoff and k-meshes, with no correction. The electrons' responses are plain r²SCAN's. ε∞ is from our DFT code, by perturbation theory on a 3×3×3 mesh, with the cells as VASP had relaxed them. The ions' part of κ is VASP's, with Born charges from a finite field at one k-point. The spectrum is VASP's, of independent electrons on a 3×3×3 mesh, with the empty bands raised by HSE06's shift. Tauc's line is fitted where α is 30,000 to 200,000 per cm, and no gap is given where it ends well below the cells' lowest transitions. The index is at 633 nm, from our DFT code's ε∞, with that spectrum's dispersion.", "check_against_measurements": {"summary": "Against measurements on dense films and bulk glasses of oxides and oxynitrides, this method's mean error, and its root-mean-square error in a change, were: density 1% low and 5% (45 cases); Young's modulus 18% low and 21% (29 cases); index 1% high and 3% (34 cases); dielectric constant κ 3% low and 37% (76 cases); Tauc gap 13% low and 23% (31 cases, and 1 with no value). Over amorphous materials of all sorts, they were 1% high and 2% for 50 bond lengths, and 1% high and 13% for 53 coordination numbers. No formation energy or thermal conductivity was compared. Those cases had ε∞ from VASP's finite field at one k-point, so the index and κ with our DFT code's ε∞ haven't been compared with measurements.", "properties": {"density": {"bar": "met", "least_change_taken_as_resolved": "12%"}, "Young's modulus": {"bar": "missed, with an error in a change of 21% (23% among films), against a bar of 11% and 64% for predicting no change", "least_change_taken_as_resolved": "26%"}, "refractive index": {"bar": "missed, with an error in a change of 4.1% among films, against a bar of 3.5% and 19% for predicting no change", "least_change_taken_as_resolved": "7%"}, "dielectric constant κ": {"bar": "missed, with an error in a change of 37% (45% among films), against a bar of 15% and 90% for predicting no change", "least_change_taken_as_resolved": "57%"}, "mean bond length": {"bar": "missed, with an error in a change of 2.7% among films, against a bar of 2% and 22% for predicting no change", "least_change_taken_as_resolved": "4%"}, "mean coordination number": {"bar": "missed, with an error in a change of 13% (15% among films), against a bar of 10% and 69% for predicting no change", "least_change_taken_as_resolved": "17%"}}}, "atoms_in_the_cell": {"Al": 4, "Ga": 4, "O": 66, "Sn": 25, "Zn": 4}, "density_g_per_cm3": 5.914, "youngs_modulus_gpa": 113.665, "mean_coordination": 5.351, "mean_bond_length_angstrom": 2.009, "formation_energy_ev_per_atom": -1.896, "static_dielectric_constant": 13.785, "refractive_index": 2.031, "bulk_modulus_gpa": 114.041, "shear_modulus_gpa": 42.607, "electronic_dielectric_constant": 3.954, "hse06_gap_between_levels_at_gamma_ev": 2.652, "failures": [], "structure_from_the_learned_potential": {"cubic_cell_side_angstrom": 10.965, "positions_angstrom": {"Al": [[3.031, 1.299, 7.542], [7.742, 6.528, 6.316], [6.037, 5.295, 4.075], [3.341, 7.342, 7.287]], "Ga": [[6.704, 5.082, 8.35], [9.805, 4.869, 10.37], [6.957, 1.56, 2.411], [0.832, 0.523, 3.349]], "O": [[1.584, 10.21, 10.667], [6.544, 1.316, 6.04], [10.137, 4.738, 3.099], [5.141, 9.414, 9.526], [9.225, 3.531, 0.518], [9.273, 1.772, 5.932], [3.9, 5.532, 0.624], [10.496, 8.313, 9.767], [5.306, 1.804, 3.102], [3.944, 7.486, 3.573], [8.352, 5.753, 9.627], [2.267, 0.269, 2.191], [4.432, 5.081, 4.778], [7.98, 2.606, 8.47], [8.788, 6.178, 1.359], [3.395, 8.296, 1.1], [2.279, 4.467, 9.798], [0.313, 9.074, 6.715], [0.837, 1.526, 4.947], [6.587, 6.868, 7.666], [9.181, 8.229, 3.419], [4.607, 0.653, 7.855], [4.653, 8.43, 6.775], [10.757, 1.79, 8.044], [2.313, 2.98, 7.398], [0.531, 2.412, 2.657], [1.803, 5.582, 2.468], [10.491, 4.2, 8.801], [1.997, 0.018, 6.913], [0.527, 8.27, 1.556], [8.692, 2.179, 2.648], [1.265, 9.683, 4.079], [7.348, 10.959, 3.77], [7.428, 4.278, 4.08], [2.468, 1.458, 9.342], [3.407, 2.941, 0.99], [5.909, 5.57, 2.348], [2.025, 4.395, 4.96], [3.011, 7.661, 9.007], [6.739, 3.218, 1.366], [3.569, 5.645, 7.458], [9.178, 7.56, 6.362], [5.595, 4.999, 9.789], [6.132, 7.639, 0.211], [10.455, 10.93, 2.056], [5.482, 3.732, 7.379], [6.612, 6.773, 4.959], [7.018, 0.097, 1.184], [8.722, 8.966, 0.764], [9.894, 10.459, 4.948], [7.015, 0.137, 8.835], [7.975, 8.593, 9.041], [9.262, 10.588, 7.495], [0.883, 2.539, 0.148], [6.143, 8.587, 2.869], [10.494, 4.294, 5.932], [3.716, 2.026, 5.761], [7.973, 4.896, 6.97], [0.521, 6.938, 4.099], [4.253, 10.105, 4.704], [0.266, 5.527, 0.422], [6.936, 9.435, 6.089], [9.852, 0.503, 10.619], [5.572, 2.134, 10.088], [4.065, 10.866, 0.254], [2.423, 7.573, 5.831]], "Sn": [[4.93, 7.14, 1.698], [8.289, 4.268, 2.299], [10.561, 8.533, 4.86], [0.291, 3.474, 4.359], [2.039, 4.522, 0.805], [6.1, 1.927, 8.01], [5.887, 0.157, 10.498], [0.048, 0.468, 6.498], [5.001, 0.965, 4.788], [5.175, 3.808, 0.378], [2.489, 1.148, 0.387], [7.9, 9.49, 2.505], [9.344, 3.393, 7.196], [9.755, 8.654, 7.984], [3.263, 9.151, 10.284], [2.506, 6.218, 4.295], [5.437, 8.452, 4.802], [1.151, 2.997, 9.019], [10.738, 6.497, 2.209], [7.997, 7.352, 10.744], [6.272, 8.912, 7.97], [10.653, 9.657, 0.334], [3.673, 4.002, 6.305], [10.116, 1.849, 1.204], [8.123, 0.142, 5.657]], "Zn": [[2.181, 9.193, 2.358], [2.492, 9.593, 5.645], [8.925, 0.903, 9.014], [3.737, 5.712, 9.44]]}}, "structure_relaxed_by_dft": {"cubic_cell_side_angstrom": 10.947, "positions_angstrom": {"Al": [[3.037, 1.295, 7.535], [7.728, 6.519, 6.302], [6.034, 5.283, 4.07], [3.325, 7.331, 7.269]], "Ga": [[6.693, 5.08, 8.337], [9.784, 4.865, 10.351], [6.945, 1.55, 2.401], [0.815, 0.509, 3.354]], "O": [[1.565, 10.2, 10.628], [6.531, 1.317, 6.027], [10.108, 4.732, 3.094], [5.13, 9.384, 9.507], [9.201, 3.521, 0.515], [9.255, 1.788, 5.917], [3.89, 5.516, 0.648], [10.474, 8.277, 9.761], [5.276, 1.8, 3.075], [3.937, 7.475, 3.561], [8.321, 5.739, 9.597], [2.252, 0.255, 2.185], [4.427, 5.071, 4.762], [7.97, 2.61, 8.46], [8.767, 6.168, 1.341], [3.384, 8.274, 1.081], [2.277, 4.461, 9.792], [0.327, 9.05, 6.718], [0.842, 1.525, 4.95], [6.566, 6.867, 7.644], [9.175, 8.207, 3.413], [4.609, 0.635, 7.855], [4.634, 8.426, 6.755], [10.745, 1.784, 8.041], [2.312, 2.973, 7.386], [0.534, 2.41, 2.647], [1.799, 5.555, 2.479], [10.478, 4.205, 8.778], [2.001, 0.014, 6.915], [0.529, 8.251, 1.552], [8.681, 2.179, 2.653], [1.263, 9.656, 4.077], [7.344, 0.002, 3.761], [7.409, 4.245, 4.08], [2.488, 1.465, 9.334], [3.396, 2.926, 1.0], [5.93, 5.578, 2.345], [2.024, 4.382, 4.956], [2.981, 7.653, 8.982], [6.72, 3.212, 1.364], [3.57, 5.637, 7.444], [9.162, 7.552, 6.348], [5.585, 4.994, 9.784], [6.121, 7.64, 0.208], [10.407, 10.899, 2.066], [5.471, 3.729, 7.37], [6.603, 6.763, 4.947], [7.007, 0.088, 1.172], [8.712, 8.944, 0.758], [9.887, 10.445, 4.936], [7.009, 0.134, 8.811], [7.962, 8.576, 9.012], [9.255, 10.567, 7.486], [0.87, 2.532, 0.147], [6.143, 8.578, 2.862], [10.492, 4.302, 5.927], [3.723, 2.02, 5.764], [7.965, 4.892, 6.948], [0.519, 6.92, 4.094], [4.243, 10.092, 4.676], [0.267, 5.521, 0.428], [6.924, 9.431, 6.065], [9.831, 0.501, 10.607], [5.558, 2.127, 10.074], [4.059, 10.844, 0.263], [2.417, 7.556, 5.808]], "Sn": [[4.924, 7.132, 1.692], [8.261, 4.27, 2.293], [10.551, 8.511, 4.863], [0.294, 3.471, 4.35], [2.028, 4.506, 0.818], [6.093, 1.927, 7.998], [5.872, 0.15, 10.472], [0.058, 0.464, 6.5], [4.995, 0.966, 4.768], [5.154, 3.792, 0.372], [2.482, 1.143, 0.395], [7.899, 9.477, 2.497], [9.334, 3.399, 7.183], [9.749, 8.631, 7.977], [3.249, 9.142, 10.256], [2.503, 6.204, 4.285], [5.427, 8.443, 4.786], [1.154, 2.994, 9.007], [10.702, 6.497, 2.21], [7.979, 7.343, 10.71], [6.26, 8.912, 7.944], [10.632, 9.639, 0.337], [3.666, 3.997, 6.293], [10.09, 1.847, 1.208], [8.12, 0.154, 5.644]], "Zn": [[2.189, 9.166, 2.361], [2.506, 9.583, 5.634], [8.915, 0.909, 9.006], [3.725, 5.709, 9.427]]}}, "run_times": ["r²SCAN response to a field in our DFT code, 4 runs (98 to 103 atoms): 27 to 33 s each on one H100."]}